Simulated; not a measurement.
{"reaction": "MgCp(NHMe) → MgCp + NHMe", "what": "Loss of NHMe from (cyclopentadienyl)(methylamido)magnesium as a radical, in the gas", "ligands": {"Cp": "cyclopentadienyl", "NHMe": "methylamido"}, "about": "Each species is calculated as one uncharged molecule in vacuum, in its lowest form found, whatever its form in a real solid, liquid or vapour. Molecules are chosen to fill series, and some have never been made.", "series": ["Loss of X from MgCpX as a radical, in the gas", "Loss of NHMe from Mg(NHMe)Z as a radical, in the gas"], "method": {"program": "The DFT code, in Gaussian basis sets, with all electrons and scalar relativity (X2C).", "structures": "Shapes, conformers and spins were searched with the learned potential OrbMol-v2. The lowest few of each spin were then relaxed in PBE0-D3(BJ), which also gave the harmonic vibrations. That used x2c-TZVPPall on C and H, and the energies' basis on other atoms.", "energies": "Single points on those structures, each with a search for lower electronic states, in x2c-TZVPPall (quadruple zeta from K on) with added diffuse functions, and with no counterpoise correction. Open shells are unrestricted, and so is a singlet where that lowers it. Each species has the spin that is lowest in ωB97M-V, which is the main method. ωB97M(2) is a double hybrid.", "CCSD(T)": "On restricted Hartree–Fock orbitals, in x2c-TZVPPall, plus MP2's change on going to x2c-QZVPPall with added diffuse functions. Hf to Hg instead have cc-pwCVTZ-PP and cc-pwCVQZ-PP, with core potentials. The valence is correlated, with any shells just under it, and the rest is frozen. It isn't extrapolated to a complete basis.", "thermal_terms": "An ideal gas at 1 bar, of rigid rotors with PBE0-D3(BJ)'s unscaled harmonic vibrations. The entropy of modes under about 100 cm⁻¹ is damped by Grimme's formula. Only one conformer counts, so entropies and free energies of floppy molecules are rough. All the methods share these terms, and the spin–orbit shift.", "charges_and_bond_orders": "Intrinsic charges and spin populations come from the DFT code's own form of intrinsic atomic orbitals, and bond orders are Wiberg–Mayer indices in similar orbitals.", "spin_orbit_coupling": "Only degenerate radicals' first-order lowering is counted, from their PBE0 orbitals, or for a free atom from the DFT code's built-in PBE atom."}, "check_against_measurements": "This reaction counts as unchecked, as the check had too few cases like it. On 36 measured main-group bond enthalpies (nearly all to H, halogens or alkyls, and none of them to Ga or In), ωB97M-V is off by a mean of 10 kJ/mol (3.1%), and passes the marks that were set beforehand.", "check_of_the_search": "Of 139 random reactions that were searched again, with 2.5 times the effort and other random starts, 0 of 263 species and 2 of 32 saddles came out over 4 kJ/mol lower. The largest fall in a barrier was 41 kJ/mol (13%). The reaction enthalpies moved by a mean of 0.1 kJ/mol (0.04%). That leaves out 1 whose repeat hadn't ended.", "products_less_reactants": {"enthalpy_at_298_K_kJ_per_mol": {"ωB97M-V": 315.1, "PBE0-D3(BJ)": 287.5, "r²SCAN-D4": 281.3, "ωB97M(2)": 300.8, "CCSD(T)": 311.1}, "agreement": "The 5 values agree on its sign. They span 34 kJ/mol, or 11% of ωB97M-V's.", "its_parts_kJ_per_mol": {"ωB97M-V electronic energy": 325.7, "spin–orbit shift": 0.0, "PBE0-D3(BJ) zero-point energy": -10.9, "heating to 298 K": 0.3}, "PBE0-D3(BJ)_entropy_at_298_K_J_per_mol_K": 144, "ωB97M-V_Gibbs_energy_at_1_bar_kJ_per_mol": {"298 K": 272, "500 K": 241, "700 K": 210}, "D3(BJ)_dispersion's_part_of_PBE0's_value_kJ_per_mol": 6.7}, "the_broken_bond_in_PBE0-D3(BJ)": {"ligand": "NHMe", "distances_Å": {"Mg–N": 1.892}, "bond_order": 0.45, "relaxed_force_constant_N_per_m": 265, "ligand's_intrinsic_charge_e": -0.79, "ligand's_Bader_charge_e": -0.84, "electronic_energy_to_part_the_unrelaxed_fragments_kJ_per_mol": 301, "their_relaxation_afterwards_kJ_per_mol": {"the rest": -1, "the ligand": -3}}, "ceilings_on_the_rate": {"method": "A rough ceiling, as no path was searched: the equilibrium constant, times the rate at which the two products would rejoin if every collision of hard spheres 5 Å across did so, and at most kT/h. A barrier to rejoining, a change of spin or the need to line up makes the real rate lower, perhaps by powers of ten. It's the forward rate alone, in the high-pressure limit, so a small molecule at a reactor's pressure can be far slower, and a surface far faster. The rates aren't checked against measurements, and an error of 10 kJ/mol changes one 8-fold at 300 °C. The methods share their entropies, whose error can be tenfold too, and isn't in the spread.", "200 °C": {"log10_of_the_rate_per_s": {"ωB97M-V": -17.1, "PBE0-D3(BJ)": -14.1, "r²SCAN-D4": -13.4, "ωB97M(2)": -15.6, "CCSD(T)": -16.7}, "spread_across_methods_in_powers_of_ten": 3.7, "in_ωB97M-V": {"set_by": "the products' parting", "ΔH_kJ_per_mol": 313, "log10_of_the_prefactor_of_exp(−ΔH/RT)_per_s": 17.5}}, "300 °C": {"log10_of_the_rate_per_s": {"ωB97M-V": -11.0, "PBE0-D3(BJ)": -8.5, "r²SCAN-D4": -8.0, "ωB97M(2)": -9.7, "CCSD(T)": -10.7}, "spread_across_methods_in_powers_of_ten": 3.1, "in_ωB97M-V": {"set_by": "the products' parting", "ΔH_kJ_per_mol": 312, "log10_of_the_prefactor_of_exp(−ΔH/RT)_per_s": 17.4}}, "400 °C": {"log10_of_the_rate_per_s": {"ωB97M-V": -6.8, "PBE0-D3(BJ)": -4.6, "r²SCAN-D4": -4.1, "ωB97M(2)": -5.6, "CCSD(T)": -6.4}, "spread_across_methods_in_powers_of_ten": 2.6, "in_ωB97M-V": {"set_by": "the products' parting", "ΔH_kJ_per_mol": 311, "log10_of_the_prefactor_of_exp(−ΔH/RT)_per_s": 17.4}}}, "species": [{"species": "MgCp(NHMe)", "name": "(cyclopentadienyl)(methylamido)magnesium", "formula": "C6H9MgN", "spin": "singlet", "starts_relaxed": {"by the learned potential": 32, "by DFT, until clearly higher": 1}, "in_PBE0-D3(BJ)": {"bonds_to_the_centre": [{"ligand": "Cp", "count": 1, "binds": "by 5 of its 5 possible donor atoms", "distances_Å": {"Mg–C": [2.31, 2.312, 2.312, 2.312, 2.312]}, "sum_of_those_bonds'_orders": 0.29, "ligand's_intrinsic_charge_e": -0.91}, {"ligand": "NHMe", "count": 1, "distances_Å": {"Mg–N": 1.892}, "bond_order": 0.45, "relaxed_force_constant_N_per_m": 265, "ligand's_intrinsic_charge_e": -0.79}], "angles_degrees": {"Cp–Mg–N": [179]}, "centre's_charge_e": {"intrinsic": 1.69, "Bader": 1.69}, "dipole_moment_D": 0.89, "highest_filled_level_eV": -5.38, "orbital_gap_eV": 4.88, "zero_point_energy_kJ_per_mol": 358.9, "entropy_at_298_K_J_per_mol_K": 396, "strongest_harmonic_infrared_bands_[cm⁻¹,km/mol]": [[403, 74], [664, 72], [804, 284], [1135, 119], [2961, 164]], "atoms_Å": "Mg 0.000 0.000 0.000; C 0.744 0.379 -2.156; C -0.663 0.541 -2.148; C -1.244 -0.706 -1.817; C -0.198 -1.638 -1.618; C 1.031 -0.967 -1.830; H 1.469 1.143 -2.392; H -1.199 1.450 -2.377; H -2.301 -0.914 -1.745; H -0.316 -2.684 -1.377; H 2.014 -1.409 -1.770; C 0.247 1.807 2.398; N 0.069 0.491 1.826; H 1.152 1.896 3.017; H 0.346 2.559 1.608; H -0.598 2.131 3.022; H -0.022 -0.193 2.562"}}, {"species": "MgCp", "name": "(cyclopentadienyl)magnesium", "formula": "C5H5Mg", "spin": "doublet", "⟨S²⟩_in_ωB97M-V": 0.75, "starts_relaxed": {"by the learned potential": 24, "by DFT, until clearly higher": 1}, "in_PBE0-D3(BJ)": {"bonds_to_the_centre": [{"ligand": "Cp", "count": 1, "binds": "by 5 of its 5 possible donor atoms", "distances_Å": {"Mg–C": [2.349, 2.349, 2.351, 2.352, 2.353]}, "sum_of_those_bonds'_orders": 0.27, "ligand's_intrinsic_charge_e": -0.94}], "centre's_charge_e": {"intrinsic": 0.94, "Bader": 0.89}, "centre's_intrinsic_spin_population": 0.94, "dipole_moment_D": 0.46, "highest_filled_level_eV": -4.89, "orbital_gap_eV": 2.96, "zero_point_energy_kJ_per_mol": 219.4, "entropy_at_298_K_J_per_mol_K": 295, "strongest_harmonic_infrared_bands_[cm⁻¹,km/mol]": [[383, 48], [802, 247], [1033, 30], [1156, 8], [1470, 5]], "atoms_Å": "Mg 0.000 0.000 0.000; C -0.815 2.184 -0.316; C 0.221 2.251 0.643; C 1.426 1.867 0.013; C 1.135 1.562 -1.337; C -0.250 1.758 -1.540; H -1.852 2.436 -0.150; H 0.114 2.563 1.672; H 2.402 1.834 0.474; H 1.850 1.255 -2.087; H -0.779 1.628 -2.472"}}, {"species": "NHMe", "name": "methylaminyl radical", "formula": "CH4N", "smiles": "C[NH]", "spin": "doublet", "⟨S²⟩_in_ωB97M-V": 0.754}], "run_times": ["search over shapes, conformers and spins, with the learned potential OrbMol-v2, 3 runs (6 to 17 atoms): 15 to 84 s each on 4 vCPUs (AMD EPYC).", "PBE0-D3(BJ) relaxations and vibrations, in the DFT code (17 atoms): 103 s on 8 vCPUs (AMD EPYC).", "single points in four functionals, with PBE0's charges and bond orders, in the DFT code (17 atoms): 89 s on 8 vCPUs (AMD EPYC).", "PBE0-D3(BJ) relaxations and vibrations, in the DFT code, 2 runs (6 to 11 atoms): 23 to 46 s each on 4 vCPUs (AMD EPYC).", "single points in four functionals, with PBE0's charges and bond orders, in the DFT code, 2 runs (6 to 11 atoms): 20 to 67 s each on 4 vCPUs (AMD EPYC).", "CCSD(T) in a triple-zeta basis, and MP2 in a quadruple-zeta one, in the DFT code, 2 runs (11 to 17 atoms): 84 to 227 s each on 16 vCPUs (AMD EPYC).", "CCSD(T) in a triple-zeta basis, and MP2 in a quadruple-zeta one, in the DFT code (6 atoms): 11 s on 4 vCPUs (AMD EPYC).", "PBE0-D3(BJ) single points of the two unrelaxed fragments, in the DFT code (11 atoms): 9 s on 4 vCPUs (AMD EPYC)."]}